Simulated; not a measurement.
{"formula": "As2TeSe2", "space_group": "R-3m", "property": "large polarons", "method": {"name": "r²SCAN+rVV10, by Fröhlich's model and Feynman's solution of it, from the band masses, the Born charges and the vibrations at Γ, with the response to a field in r²SCAN", "program": "dft", "known_error": "In our tests on six simple semiconductors and halides, the electrons' coupling lay within 20% of the value that follows from measurements in five (listed by Devreese, arXiv:cond-mat/0004497) and was half of it in CuCl (whose measured phonon we took from memory), and holes, edges of d or f bands and compounds of Pb, Bi or Po weren't tested."}, "notes": ["Spin–orbit coupling is left out. Where an edge is made of the levels of As or Te or Se, other than s levels, it can change that carrier's mass severalfold, and the other values change with the mass.", "Masses are in electron masses, at the polar phonons' energy from each band edge, and α is the Fröhlich coupling. The model leaves out short-range forces, which can trap a carrier whatever its α.", "Here k is in the reciprocal vectors of the cell that is given."], "caution": "Some of these results are doubtful; see the notes after them.", "structure": {"cell": {"a": 3.872, "c": 28.462}, "sites": [["As", "6c", 0, 0, 0.4009], ["Te", "3a", 0, 0, 0], ["Se", "6c", 0, 0, 0.2161]], "relaxed_in": "r²SCAN+rVV10", "starting_structure": "a calculated one from the Alexandria database"}, "values": {"electron_frohlich_coupling": null, "electron_polaron_binding_meV": null, "electron_polaron_mass_m_e": null, "hole_frohlich_coupling": null, "hole_polaron_binding_meV": null, "hole_polaron_mass_m_e": null, "mean_longitudinal_polar_phonon_meV": null}, "ground_state": {"method": "r²SCAN+rVV10", "program": "dft", "energy_above_hull_meV_per_atom": 72, "magnetic_order": "none"}, "notes_on_the_results": {"notes": ["A vibration at Γ is imaginary, at 82i cm⁻¹, so the crystal would distort. That vibration's kinetic energy is 64% As and 29% Se.", "ε∞ is 38.98. What follows is for the undistorted crystal, and leaves out any vibration that stays imaginary with the long wave's own field. By the others, 1/ε∞ − 1/ε₀, as a mean over directions, is 0.0400. The longitudinal polar modes that screen most lie between 4 and 22 meV. One mean stands for them only roughly. Of all this, only ε∞ counts as a value.", "Electrons, at a point near k = (0, 0.11, 1.17): the conductivity mass is 0.076, and α uses ⟨√m⟩² = 0.077. Summed over the polar modes, α is 0.41, and with a mean phonon of 12 meV the length √(ħ/2mω) is 64.2 Å. The polaron is bound by 5.0 meV, and its mass is 0.081. None of these numbers for the electrons counts as a value, since the crystal would distort.", "Holes, at a point near k = (0, 0.1, 1.22): the conductivity mass is 0.22, and α uses ⟨√m⟩² = 0.25. Summed over the polar modes, α is 0.60, and with a mean phonon of 14 meV the length √(ħ/2mω) is 32.8 Å. The polaron is bound by 8.6 meV, and its mass is 0.26. With the band's anisotropy, the coupling is taken to add to the polaron's mass as α = 0.92 would in a round band. By direction and band, the masses run from about 0.11 to 0.47 or more, so one mass stands for them only roughly. Another valley at Γ, 0.12 eV further from the gap, is left out. None of these numbers for the holes counts as a value, since the crystal would distort.", "With so narrow a calculated gap, ε∞ and a light band's mass can be far off, and the polarons' values with them.", "The remaining notes are on the crystal's structure and ground state.", "Another structure of this formula, one built by analogy with a form of Sb₂TeSe₂, in space group R3m, lies 51 meV per atom below the crystal.", "In r²SCAN+rVV10, a gap as narrow as this crystal's is often half the real one, or less."]}, "run_times": {"this_property": ["r²SCAN+rVV10 finite-difference Γ-point phonons with their ground state (5 atoms, 432 k-points): 38 s on 16 vCPUs (Intel Xeon).", "r²SCAN DFPT permittivity and Born charges with their ground state (5 atoms, 432 k-points, 1,024-point k-mesh for the density and further k-points of its own for the field's response): 55 s on 16 vCPUs (AMD EPYC).", "r²SCAN+rVV10 single point with band energies, 7 runs (5 atoms, 242 k-points): from 7 s (bands at 1 k-point) to 20 s (bands at 197 k-points) on 4 vCPUs (Intel Xeon), summing to 76 s.", "Together these used 30 vCPU-minutes."]}}